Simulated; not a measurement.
{"formula": "Sc3TiNb3N8", "space_group": "R-3m", "property": "optical response and colour of a metal", "method": {"name": "r²SCAN", "program": "dft", "known_error": "In our tests on 21 metals, its reflectance near 633 nm missed the measured one by 4 percentage points in the median, but by 19 to 28 in copper, TiN and AuAl₂, and in an earlier test by 38 in VN."}, "notes": ["The spectrum is that of independent particles, without local fields or spin–orbit coupling. The free electrons' damping isn't calculated, but taken as 0.1 eV. The transitions between bands are smeared by 0.1 eV, and their lifetimes, which would smooth peaks and dips, are left out.", "A reflectance is a flat surface's at normal incidence, and the colour is that of its mirror reflection in daylight. They and ε are means over polarisations. The film is free-standing and has that mean ε, and the sunlight is AM1.5G. The sphere is far smaller than the wavelength, and a value for a range is a mean over photon energy. The dip is the lowest clear local minimum from 390 to 750 nm, and its place is only rough.", "The lowest plasmon is taken as the first energy at which ε₁ rises through zero with an ε₂ under 2, or under 5 if that zero is sharp. The strongest peak of energy loss can lie far higher. Over 8 eV ε₁ often grazes zero, so the plasmon can be many eV wide, and another zero could have counted. Its energy hasn't been tested against measurement."], "values": {"unscreened_plasma_energy_of_free_electrons_eV": 4.49, "least_unscreened_plasma_energy_over_polarisations_eV": 3.38, "polarisation_of_plasmon_and_onset": "across c", "lowest_plasmon_eV": 13.59, "interband_onset_eV": null, "reflectance_percent": {"450 nm": 38, "550 nm": 31, "633 nm": 30, "650 nm": 30}, "permittivity_at_633_nm": {"ε1": 4.3, "ε2": 8.0}, "dip_in_reflectance": {"wavelength_nm": 650, "reflectance_percent": 30}, "interband_ε2": {"0.5 eV": 23, "0.75 eV": 12, "1 eV": 8.9, "1.25 eV": 5.6, "1.5 eV": 4.4, "2 eV": 7.9, "3 eV": 8.6, "5 eV": 5.5}, "colour_CIELAB": {"L*": 63, "a*": 2, "b*": -7, "C*": 7}, "sunlight_absorbed_by_an_opaque_piece_percent": 54, "daylight_through_a_10_nm_film_percent": 48, "width_of_hyperbolic_range_eV": 0.18, "absorption_of_a_small_sphere_in_water_um2_per_um3": {"400 to 700 nm": 18, "700 to 1350 nm": 14}, "mean_interband_ε2_from_800_to_2500_nm": 9.1}, "structure": {"cell": {"a": 6.144, "c": 15.475}, "sites": [["Sc", "9d", 0.5, 0, 0.5], ["Ti", "3a", 0, 0, 0], ["Nb", "9e", 0.5, 0, 0], ["N", "6c", 0, 0, 0.2499], ["N", "18h", 0.1604, 0.8396, 0.0761]], "relaxed_in": "r²SCAN", "starting_structure": "a calculated one from the Alexandria database"}, "ground_state": {"method": "r²SCAN", "program": "dft", "energy_above_hull_meV_per_atom": 80, "magnetic_order": "none"}, "notes_on_the_results": {"notes": ["The free electrons' plasma energy is 4.49 eV (4.9 across c and 3.4 along c). The plasmon is given for light polarised across c, where the crystal conducts best. That polarisation's ε₁ first rises through zero at 1.75 eV, but with an ε₂ of 4.7 that is too damped to count as a plasmon. With such a loss a zero counts only if its width is under a fifth of its energy, and this one's width is 0.61 eV. The lowest zero that is sharp, or has little loss, is the plasmon at 13.59 eV.", "Up to 8 eV, the mean ε₂ of the transitions between bands has local peaks of 10 at 2.7 eV and 11 at 6.9 eV. For light polarised across c, the ε₂ of the transitions between bands is already over 1 at 0.3 eV, the lowest energy that is looked at, so no onset is given. A clear window, in which it stays under 1 just above the plasmon, is looked for only where the plasmon lies under 5 eV.", "At 633 nm, by axis, ε is 3.0 + 4.9i across c and 6.9 + 14i along c. Depending on the polarisation, it reflects 24% across c and 43% along c, a contrast of 19 points.", "Between 0.5 and 5 eV, a small sphere of it in water absorbs with its most prominent peak at 3.20 eV, where its cross-section for each volume is 36 μm² per μm³ and ε is 0.12 + 6.2i for the polarisation that absorbs most. The sphere's plasmon needs ε₁ near −3.5 and a small ε₂.", "From 1.27 eV to 1.45 eV the crystal is hyperbolic: ε₁ is negative for one polarisation and positive for another, and in both larger in size than ε₂. The loss matters least at 1.31 eV, where ε is −9.1 + 7.4i across c and 5.0 + 4.0i along c. Its lower end is set by the positive ε₁, and just beyond it ε is 3.8 + 4.0i along c. Its upper end is set by the negative ε₁, and just beyond it ε is −5.7 + 5.8i across c."]}, "run_times": {"this_property": ["r²SCAN single point with independent-particle optics (15 atoms, 7×7×7 k-mesh, 154 bands, k·p interpolation between the k-points): 94 s on 4 vCPUs (AMD EPYC)."]}}